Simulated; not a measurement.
{"formula": "Pb2HfS4", "space_group": "Pbam", "property": "band gap", "method": {"name": "HSE06, without phonons or spin–orbit coupling, but for the values that name the coupling", "program": "dft", "known_error": "In our tests on 56 compounds of Tl, Pb or Bi, HSE06 without spin–orbit coupling missed the measured gap by 0.5 eV on average, and was usually too wide."}, "notes": ["HSE06's band edges were sought on its k-mesh, at points where the ground state's bands lie at or near their edges, and where its own levels pointed to a narrower gap. So a place that symmetry doesn't fix is usually taken from those bands, and is only rough.", "The change that spin–orbit coupling makes to the gap is from HSE06 made self-consistent with it.", "In our tests on 16 gaps under 4 eV, HSE06 with the coupling was 0.2 eV narrower than measured on average, and it can be 1 eV narrower in an ionic crystal.", "Coordinates of k are in the reciprocal axes of the conventional cell."], "structure": {"cell": {"a": 7.374, "b": 12.076, "c": 3.846}, "sites": [["Pb", "4g", 0.1096, 0.3278, 0], ["Hf", "2b", 0, 0, 0.5], ["S", "4g", 0.2205, 0.0487, 0], ["S", "4h", 0.1174, 0.8028, 0.5]], "relaxed_in": "r²SCAN+rVV10", "starting_structure": "a calculated one from the Alexandria database"}, "values": {"band_gap_eV": 1.8, "gap_type": "indirect", "valence_top_at": "zone-boundary point k = (0, 0, 0.5)", "conduction_bottom_at": "near k = (0.29, 0, 0.5)", "least_direct_gap_eV": 1.86, "least_direct_gap_at": "zone-boundary point k = (0, 0, 0.5)", "band_gap_with_spin_orbit_eV": 1.54, "gap_type_with_spin_orbit": "direct, or nearly so", "least_direct_gap_with_spin_orbit_eV": 1.54}, "ground_state": {"method": "r²SCAN+rVV10", "program": "dft", "energy_above_hull_meV_per_atom": 28, "band_gap_eV": 1.42, "band_gap_with_spin_orbit_eV": 1.2, "magnetic_order": "none"}, "notes_on_the_results": {"notes": ["At their nearest, the two edges' k-points lie 0.25 Å⁻¹ apart."]}, "run_times": {"this_property": ["HSE06 single point with band energies, 2 runs (14 atoms): 11 s (18 k-points, bands at 2 k-points) and 18 s (48 k-points, bands at 4 k-points) on 16 vCPUs (AMD EPYC).", "HSE06+SOC single point with band energies (14 atoms, 18 k-points, bands at 2 k-points): 48 s on 32 vCPUs (AMD EPYC).", "Together these used 33 vCPU-minutes."]}}